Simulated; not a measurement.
{"formula": "PdAu4", "space_group": "C2/m", "property": "optical response and colour of a metal", "method": {"name": "r²SCAN", "program": "dft", "known_error": "In our tests on 21 metals, its reflectance near 633 nm missed the measured one by 4 percentage points in the median, but by 19 to 28 in copper, TiN and AuAl₂, and in an earlier test by 38 in VN."}, "notes": ["The spectrum is that of independent particles, without local fields or spin–orbit coupling. The free electrons' damping isn't calculated, but taken as 0.1 eV. The transitions between bands are smeared by 0.1 eV, and their lifetimes, which would smooth peaks and dips, are left out.", "A reflectance is a flat surface's at normal incidence, and the colour is that of its mirror reflection in daylight. They and ε are means over polarisations. The film is free-standing and has that mean ε, and the sunlight is AM1.5G. The sphere is far smaller than the wavelength, and a value for a range is a mean over photon energy.", "r²SCAN puts the filled d bands of Au too high, so any transitions from them begin too low, in a true metal by some tenths of an eV.", "The lowest plasmon is taken as the first energy at which ε₁ rises through zero with an ε₂ under 2, or under 5 if that zero is sharp."], "caution": "The crystal's structure or ground state is in some doubt; see the notes after the results.", "structure": {"cell": {"a": 7.544, "b": 4.873, "c": 4.965, "beta": 110.32}, "sites": [["Pd", "2a", 0, 0, 0], ["Au", "4i", 0.1996, 0, 0.6008], ["Au", "4i", 0.3985, 0, 0.197]], "relaxed_in": "r²SCAN", "starting_structure": "a calculated one from the Alexandria database"}, "values": {"unscreened_plasma_energy_of_free_electrons_eV": 7.43, "least_unscreened_plasma_energy_over_polarisations_eV": 6.91, "polarisation_of_plasmon_and_onset": "in the direction in which the crystal conducts best", "lowest_plasmon_eV": null, "interband_onset_eV": null, "reflectance_percent": {"450 nm": 53, "550 nm": 59, "633 nm": 62, "650 nm": 62}, "permittivity_at_633_nm": {"ε1": -7.9, "ε2": 14}, "interband_ε2": {"0.5 eV": 38, "0.75 eV": 17, "1 eV": 8.9, "1.25 eV": 10, "1.5 eV": 12, "2 eV": 13, "3 eV": 8.5, "5 eV": 5.2}, "plasmonic_quality_−ε1/ε2_at_633_nm": 0.57, "colour_CIELAB": {"L*": 81, "a*": 0, "b*": 5, "C*": 5}, "sunlight_absorbed_by_an_opaque_piece_percent": 30, "daylight_through_a_10_nm_film_percent": 32, "width_of_hyperbolic_range_eV": 0.0, "absorption_of_a_small_sphere_in_water_um2_per_um3": {"400 to 700 nm": 24, "700 to 1350 nm": 5.0}, "mean_interband_ε2_from_800_to_2500_nm": 14}, "ground_state": {"method": "r²SCAN", "program": "dft", "energy_above_hull_meV_per_atom": 18, "magnetic_order": "none"}, "notes_on_the_results": {"notes": ["The free electrons' plasma energy is 7.43 eV (7.8 at 31° from a, 7.6 along b and 6.9 at 51° from c). The plasmon is given for light polarised in the direction in which the crystal conducts best. That polarisation's ε₁ first rises through zero at 4.97 eV, but with an ε₂ of 4.8 that is too damped to count as a plasmon. With such a loss a zero counts only if its width is under a fifth of its energy, and this one's width is more than that energy. That polarisation has no plasmon up to 24 eV.", "Up to 8 eV, the mean ε₂ of the transitions between bands has a local peak of 13 at 1.8 eV. For light polarised in the direction in which the crystal conducts best, the ε₂ of the transitions between bands is already over 1 at 0.3 eV, the lowest energy that is looked at, so no onset is given.", "At 633 nm, depending on the polarisation, the reflectance runs from 59 to 64%, a contrast of 4 points by the unrounded values.", "The absorption of a small sphere of it in water has no strong, clear peak between 0.5 and 5 eV, but rises to 74 μm² per μm³ by 5 eV. The sphere's plasmon needs ε₁ near −3.5 and a small ε₂.", "From 4.97 eV to 5.83 eV, ε₁ is negative for one polarisation and positive for another. But to count as hyperbolic it has to be larger in size than ε₂ in both, and no such range is 0.05 eV wide. Within that stretch it comes nearest at 5.36 eV, where ε is −0.30 + 5.2i at 54° from c and 0.40 + 4.5i at 34° from a.", "The remaining notes are on the crystal's structure and ground state.", "Another structure of this formula, one built by analogy in space group P4_2/m, lies 14 meV per atom below the crystal."]}, "run_times": {"this_property": ["r²SCAN single point with independent-particle optics (5 atoms, 648 k-points, 324-point k-mesh for the optics, 80 bands, k·p interpolation between the k-points): 69 s on 4 vCPUs (AMD EPYC)."]}}